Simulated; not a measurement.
{"material": "Pm-3m YbPd(110) on P2₁/m Ta₂Se₃(10-1)", "family": "joints between two conductors", "design": {"substrate": "Ta2Se3", "film": "YbPd", "fit": 1}, "method": "One abrupt interface between two stoichiometric slabs in vacuum, at 0 K, with the film strained to the substrate. Indices are on the axes of each space group's standard setting. Each crystal was relaxed beforehand in r²SCAN+rVV10 in VASP. The learned potential PET-MAD ranked its faces and endings, and with D3 chose the arrangement, and but for magnetic metals and some other magnets set the film's thinning and inner displacements and each slab's far face, which DFT holds as they are. r²SCAN+rVV10 in our DFT code (PAW, 480 eV, dipole correction) relaxed up to 6 Å on each side of the interface, and the same atoms of each slab alone, for up to three pairs of endings. The values are those of the pair with the highest work of separation less the cost of its two cuts, which is the potential's less what the bare slabs gain in DFT.", "check_against_measurements": {"summary": "The works were compared with published values for 30 pairs. The 6 pairs of solid elements, whose values rest on estimated surface energies, were 0.27 J/m² off (root mean square), but the 24 of a metal on a carbide, nitride or boride, mostly measured as liquid drops and then raised by 28% (the median by which the solid metals' calculated surface energies exceed their liquids' measured surface tensions), were 1.3 J/m² too high on average, and their differences hardly beat predicting none (1.15 against 1.26 J/m²). The work functions of 41 faces, nearly all of elements, were 0.31 eV off, and 0.11 eV too low on average. Works between other compounds, and the distance, are unchecked. About a fifth of the library was added after this comparison: most of its magnets, ordered alloys and semimetals, every crystal of over 24 atoms, and those with Pr, Nd or a noble gas.", "properties": {"work of separation": {"bar": "missed, with an error in a change of 1.18 J/m², against a bar of 0.45 and 1.44 for predicting no change", "least_change_taken_as_resolved": "1.45 J/m²"}, "contact potential": {"bar": "missed, with an error in a change of 0.41 eV, against a bar of 0.30 and 0.82 for predicting no change", "least_change_taken_as_resolved": "0.45 eV"}}}, "warnings": ["Nothing tests how far the two crystals would react in time, or whether this interface could be grown. Other faces, endings or oxygen contents can give very different values."], "substrate": {"formula": "Ta2Se3", "space_group": "P2_1/m", "lattice_lengths_A": [6.552, 3.415, 9.216], "face": "(10-1)", "cells_in_the_ending": 1, "outer_planes_before_relaxing": "Se₂, Se at 0.5 Å, Ta at 0.8 Å, Ta₂ at 1.8 Å", "on_the_relaxed_bare_face": "each element's outermost atom lies at a depth of 0.0 Å for Se and 1.0 Å for Ta", "bare_work_function_eV": 4.63}, "film": {"formula": "YbPd", "space_group": "Pm-3m", "lattice_lengths_A": [3.39, 3.39, 3.39], "face": "(110)", "cells_in_the_ending": 1, "outer_planes_before_relaxing": "YbPd, YbPd at 2.4 Å", "on_the_relaxed_bare_face": "each element's outermost atom lies at a depth of 0.0 Å for Yb and 0.3 Å for Pd", "note": "The lattice lengths are the unstrained crystal's, and the bare levels the strained film's.", "bare_work_function_eV": 3.33}, "fit": "2 cells of YbPd(110) on 1 of Ta₂Se₃(10-1), with [001] along [010], in 33.8 Å² and 40 atoms; the film is strained by +3.4% and +0.7% in the plane and −1.8% along its normal", "values": {"work_of_separation_J_per_m2": 1.52, "shortest_distance_across_A": 2.78, "contact_potential_eV": -1.3}, "standard_errors": {}, "definitions": {"work_of_separation_J_per_m2": "The energy to part the interface into two relaxed slabs, with the film still strained.", "shortest_distance_across_A": "The shortest distance between an atom of the substrate and one of the film.", "contact_potential_eV": "The film's work function less the substrate's, on the bare faces that join."}, "search": ["the learned potential PET-MAD, with D3's dispersion, relaxed 32 placings, and has a work of separation of 1.58 J/m² for this one", "Ta₂Se₃ ends, before relaxing and in one cell of its face, in Se₂, Se at 0.5 Å, Ta at 0.8 Å, Ta₂ at 1.8 Å", "YbPd ends, before relaxing and in one cell of its face, in YbPd, YbPd at 2.4 Å", "the potential has no spin, and was given Ca in place of Yb"], "other_endings": [], "bonding": "shortest distance across 2.78 Å (Pd–Se, the film's atom first); contacts within 1.17 times their covalent radii and 0.7 Å of both atoms' shortest: Pd–Se 8.9 per nm² at 2.78–2.99 Å, Yb–Se 17.7 per nm² at 2.90–3.13 Å, Pd–Ta 5.9 per nm² at 3.23–3.24 Å, Yb–Ta 3.0 per nm² at 3.58 Å", "structure": {"cell_A": [[3.415, 0.0, 0.0], [0.0, 9.912, 0.0], [0.0, 0.0, 35.84]], "symbols": "Se Se Se Ta Ta Ta Ta Se Se Se Se Se Se Ta Ta Ta Ta Se Se Se Yb Pd Yb Pd Yb Pd Yb Pd Yb Pd Yb Pd Yb Pd Yb Pd Yb Pd Yb Pd", "substrate_atoms": 20, "positions_from_the_learned_potential_A": [[0.86, 9.64, 7.25], [2.57, 6.41, 7.12], [0.86, 3.42, 7.54], [2.57, 1.59, 8.06], [2.56, 8.29, 8.83], [0.86, 5.81, 8.94], [0.86, 2.62, 10.08], [2.57, 0.7, 10.41], [0.86, 7.7, 10.62], [2.57, 4.6, 10.72], [0.86, 2.48, 13.05], [2.56, 9.25, 13.08], [0.86, 6.37, 13.45], [2.57, 4.48, 13.75], [2.56, 1.2, 14.78], [0.85, 8.75, 14.89], [0.85, 5.45, 15.84], [2.56, 3.55, 16.17], [0.86, 0.65, 16.7], [2.56, 7.42, 16.48], [0.84, 8.15, 28.72], [2.55, 5.67, 28.36], [0.85, 5.67, 26.08], [2.55, 8.15, 26.26], [0.84, 8.15, 23.65], [2.55, 5.67, 23.65], [0.85, 5.67, 21.1], [2.55, 8.19, 21.14], [0.85, 8.23, 18.68], [2.56, 5.65, 18.54], [0.84, 3.19, 28.72], [2.55, 0.71, 28.36], [0.85, 0.71, 26.08], [2.55, 3.19, 26.26], [0.84, 3.19, 23.65], [2.55, 0.71, 23.65], [0.84, 0.75, 21.32], [2.55, 3.2, 21.04], [0.85, 3.15, 18.58], [2.55, 0.76, 19.08]], "relaxed_positions_A": [[0.86, 9.64, 7.25], [2.57, 6.41, 7.12], [0.86, 3.42, 7.54], [2.57, 1.59, 8.06], [2.56, 8.29, 8.83], [0.86, 5.81, 8.94], [0.86, 2.62, 10.08], [2.57, 0.7, 10.41], [0.86, 7.7, 10.62], [2.57, 4.6, 10.72], [0.85, 2.5, 13.07], [2.56, 9.25, 13.11], [0.85, 6.33, 13.49], [2.56, 4.46, 13.83], [2.56, 1.2, 14.81], [0.85, 8.72, 14.91], [0.85, 5.45, 15.9], [2.56, 3.54, 16.28], [0.85, 0.64, 16.71], [2.56, 7.42, 16.52], [0.85, 8.11, 28.7], [2.55, 5.62, 28.33], [0.85, 5.63, 26.06], [2.56, 8.11, 26.23], [0.85, 8.1, 23.63], [2.56, 5.63, 23.63], [0.85, 5.64, 21.13], [2.56, 8.14, 21.15], [0.85, 8.23, 18.71], [2.56, 5.62, 18.64], [0.85, 3.15, 28.7], [2.55, 0.67, 28.33], [0.85, 0.67, 26.06], [2.56, 3.15, 26.23], [0.85, 3.15, 23.63], [2.56, 0.67, 23.63], [0.85, 0.71, 21.33], [2.56, 3.18, 21.09], [0.85, 3.12, 18.62], [2.56, 0.72, 19.16]], "largest_force_eV_per_A": 0.019}, "run_times": ["structure search with the learned potential PET-MAD and D3 (40 atoms): 83 s on 16 vCPUs (AMD EPYC).", "r²SCAN+rVV10 relaxation of a slab in our DFT code, 2 runs (20 to 40 atoms): 117 to 603 s each on 16 vCPUs (AMD EPYC).", "r²SCAN+rVV10 single point of a slab in our DFT code, 2 runs (20 to 40 atoms): 87 to 489 s each on 16 vCPUs (AMD EPYC).", "r²SCAN+rVV10 relaxation of a slab in our DFT code (20 atoms): 61 s on 16 vCPUs (AMD EPYC).", "r²SCAN+rVV10 single point of a slab in our DFT code (20 atoms): 20 s on 16 vCPUs (AMD EPYC)."]}